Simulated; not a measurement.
{"formula": "Na2Cu2Se3", "space_group": "C2/m", "property": "plasma frequency and Fermi velocity", "method": {"name": "r²SCAN", "program": "The DFT code and BoltzTraP2 26.3.1", "known_error": "In our tests on 28 metals, its plasma frequencies missed the measured ones by 13% in the median and were mostly too high, most of all in the magnets Fe and FeSn, at 1.7 and 2.6 times the measured."}, "notes": ["BoltzTraP2 interpolated the bands from 1574 irreducible k-points. The sums over the Fermi surface are at 300 K, without spin–orbit coupling. The plasma frequency is Drude's, unscreened. All electrons are taken to have one mean free path λ, which isn't calculated. Correlations that make electrons heavier are left out."], "values": {"plasma_frequency_eV": 1.99, "rms_fermi_velocity_1e5_m_per_s": 2.4, "resistivity_times_mean_free_path_1e-16_ohm_m2": 31.3, "lowest_plasma_frequency_eV": 1.22, "highest_plasma_frequency_eV": 2.83, "resistivity_times_mean_free_path_along_best_axis_1e-16_ohm_m2": 15.8, "resistivity_times_mean_free_path_along_worst_axis_1e-16_ohm_m2": 76.0}, "structure": {"cell": {"a": 15.761, "b": 3.957, "c": 11.275, "beta": 124.85}, "sites": [["Na", "4i", 0.1146, 0, 0.4631], ["Na", "4i", 0.2323, 0, 0.836], ["Cu", "4i", 0.0823, 0, 0.154], ["Cu", "4i", 0.4747, 0, 0.1873], ["Se", "4i", 0.1082, 0, 0.9575], ["Se", "4i", 0.3393, 0, 0.6979], ["Se", "4i", 0.4346, 0, 0.368]], "relaxed_in": "r²SCAN", "starting_structure": "a calculated one from the Alexandria database"}, "ground_state": {"method": "r²SCAN", "program": "dft", "energy_above_hull_meV_per_atom": 21, "magnetic_order": "none"}, "notes_on_the_results": {"notes": ["The plasma frequency is 2.83 eV along b, 1.54 at 6° from c and 1.22 at 6° from the normal to the bc plane, with a root mean square of 1.99. On their own k-mesh, these sums have 0.54 states per eV and atom at the Fermi level.", "The resistivity times λ is 15.8 × 10⁻¹⁶ Ω m² along b, 52.3 at 2° from c and 76.0 at 2° from the normal to the bc plane, with a harmonic mean of 31.3."]}, "run_times": {"this_property": ["r²SCAN single point with band energies, 8 runs (14 atoms, 180 k-points): from 19 s (bands at 85 k-points) to 58 s (bands at 787 k-points) on 16 vCPUs (Intel Xeon), summing to 5.5 min.", "BoltzTraP2, band interpolation and Boltzmann transport, 4 runs (14 atoms, 7 bands): from 2 s (85 irreducible k-points) to 9 s (1,574 irreducible k-points) on 4 vCPUs (AMD EPYC), summing to 15 s.", "Together these used 88 vCPU-minutes."]}}